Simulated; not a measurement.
{"formula": "Ce2Ni2In", "space_group": "P4/mbm", "property": "relaxed structure and formation energy", "method": {"name": "r²SCAN", "program": "dft", "known_error": "On alloys and other crystals with few anions or none in our tests, it missed measured formation enthalpies by 0.05 eV per atom and volumes by 1.5% on average."}, "notes": ["A learned potential took the relaxation's first steps, and DFT finished it. No distortion of lower symmetry was looked for, except any that an order of spins or orbitals brings, so the crystal may be unstable against one.", "The hull is built from a list of measured and predicted phases of these elements, in the same method. Most of those were relaxed by a learned potential and then loosely by DFT, which in a few left the potential's cell as it was.", "In our tests the cohesive energies of 22 transition metals missed by 0.4 eV per atom on average, and a compound carries its elements' errors in proportion.", "The states at the Fermi level are averaged over about 0.1 eV.", "The formation energy is relative to fcc Ce, ferromagnetic fcc Ni and tetragonal In.", "r²SCAN leaves the 4f electron of trivalent Ce at the Fermi level, which can make an insulator a metal. A partly filled 4f shell has several states in r²SCAN, and a calculation can end in one that is up to 0.1 eV per atom above the lowest."], "caution": "Some of these results are doubtful; see the notes after them.", "structure": {"cell": {"a": 7.516, "c": 3.597}, "sites": [["Ce", "4g", 0.1722, 0.6722, 0], ["Ni", "4h", 0.3746, 0.8746, 0.5], ["In", "2b", 0, 0, 0.5]], "relaxed_in": "r²SCAN", "before_relaxation": {"source": "a calculated one from the Materials Project", "space_group": "P4/mbm", "cell": {"a": 7.499, "c": 3.618}, "sites": [["Ce", "4g", 0.172, 0.672, 0], ["Ni", "4h", 0.3741, 0.8741, 0.5], ["In", "2b", 0, 0, 0.5]]}}, "values": {"formation_energy_eV_per_atom": -0.45, "energy_above_hull_meV_per_atom": 0, "cohesive_energy_eV_per_atom": 4.38, "band_gap_eV": 0.0, "states_at_fermi_level_per_eV_per_atom": 1.32, "unenhanced_sommerfeld_coefficient_mJ_per_K2_per_mol_of_atoms": 3.1, "density_g_per_cm3": 8.38, "volume_Å3_per_atom": 20.32, "magnetic_order": "none", "dimensions_of_bonding": 3, "is_polar": false, "nearest_neighbours_Å": {"Ni–Ni": 2.67, "Ce–Ni": 2.8, "Ni–In": 2.97}, "neighbours": {"Ce": "6 Ni (2 at 2.80 and 4 at 2.89 Å), 4 In at 3.31 Å and 3 Ce (2 at 3.60 and 1 at 3.66 Å)", "Ni": "1 Ni at 2.67 Å, 6 Ce (2 at 2.80 and 4 at 2.89 Å) and 2 In at 2.97 Å", "In": "4 Ni at 2.97 Å, 8 Ce at 3.31 Å and 2 In at 3.60 Å"}, "lowest_mixture_of_other_formulas": [{"formula": "CeNiIn", "space_group": "P-62m", "share_of_atoms": 0.6, "formation_energy_eV_per_atom": -0.48, "structure_is_from": "the Materials Project"}, {"formula": "CeNi", "space_group": "Fd-3m", "share_of_atoms": 0.4, "formation_energy_eV_per_atom": -0.386, "structure_is_from": "Alexandria"}], "energy_above_that_mixture_meV_per_atom": -7}, "notes_on_the_results": {"notes": ["One compound that might be among its lowest competing phases, Ce₁₁Ni₄In₉ (from the Materials Project, space group Cmmm, with 24 atoms in its primitive cell), went uncalculated, so the energy above the hull may be too low.", "Another structure of this formula, one built by analogy with a form of La₂Ni₂In, in space group Pbam, lies 4 meV per atom above the crystal, which counts as a tie, and its volume is about 3% larger.", "The relaxed crystal is itself among the listed phases, one from the Materials Project, and the Materials Project or the COD lists a sample in its space group.", "No lower state came from starting with parallel or opposed spins."]}, "run_times": {"relaxation_and_ground_state": ["r²SCAN single point, 11 runs (10 atoms): from 28 s (160 k-points, light settings) to 5.3 min (160 k-points, spin-polarised, light settings) on 4 vCPUs (AMD EPYC), summing to 25 min.", "r²SCAN single point, 6 runs (20 atoms, 96 k-points, spin-polarised, light settings): 43 to 76 s each on 16 vCPUs (AMD EPYC), summing to 5.4 min.", "r²SCAN relaxation (10 atoms, 192 k-points, 5 steps): 31 s on 16 vCPUs (AMD EPYC).", "r²SCAN single point with band energies (10 atoms, 216 k-points, bands at 129 k-points): 24 s on 16 vCPUs (AMD EPYC).", "Together these used 3.4 vCPU-hours."]}}